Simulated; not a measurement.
{"formula": "YSc2Al2", "space_group": "Cmcm", "property": "electric field gradients and quadrupole couplings", "method": {"name": "r²SCAN", "program": "dft", "known_error": "In our tests on 74 crystals, 83 quadrupole couplings of various elements lay typically 10% from the measured ones, and within 25% four times in five, though small ones can be far off."}, "notes": ["The gradients are for atoms at rest. Vzz is the tensor's principal value of largest size. A coupling is the size of eQVzz/h, for the isotope's tabulated quadrupole moment Q (Stone, IAEA, INDC(NDS)-0833, 2021). A site's number counts its element's sites in the structure's order."], "caution": "Some of these results are doubtful; see the notes after them.", "structure": {"cell": {"a": 3.475, "b": 25.445, "c": 4.989}, "sites": [["Y", "4c", 0, 0.1455, 0.25], ["Sc", "4c", 0, 0.7635, 0.25], ["Sc", "4c", 0, 0.9505, 0.25], ["Al", "4c", 0, 0.3555, 0.25], ["Al", "4c", 0, 0.5439, 0.25]], "relaxed_in": "r²SCAN", "starting_structure": "a calculated one from the Alexandria database"}, "values": {"sites": {"Y": {"Vzz_1e21_V_per_m2": 2.44, "asymmetry": 0.15}, "Sc1": {"Vzz_1e21_V_per_m2": -1.69, "asymmetry": 0.95, "isotope": "45Sc", "quadrupole_coupling_size_MHz": 8.97, "highest_NQR_line_MHz": 1.73}, "Sc2": {"Vzz_1e21_V_per_m2": 0.79, "asymmetry": 0.62, "isotope": "45Sc", "quadrupole_coupling_size_MHz": 4.22, "highest_NQR_line_MHz": 0.868}, "Al1": {"Vzz_1e21_V_per_m2": -0.46, "asymmetry": 0.06, "Vzz_axis": "along c", "isotope": "27Al", "quadrupole_coupling_size_MHz": 1.63, "highest_NQR_line_MHz": 0.487}, "Al2": {"Vzz_1e21_V_per_m2": -0.47, "asymmetry": 0.21, "Vzz_axis": "along b", "isotope": "27Al", "quadrupole_coupling_size_MHz": 1.68, "highest_NQR_line_MHz": 0.5}}}, "ground_state": {"method": "r²SCAN", "program": "dft", "energy_above_hull_meV_per_atom": 61, "magnetic_order": "none"}, "notes_on_the_results": {"notes": ["By Löwdin's projections, Al1's p orbital along the axis of Vzz holds 0.87 electrons, and the two across it 0.83 each on average; Al2's p orbital along the axis of Vzz holds 0.83 electrons, and the two across it 0.82 each on average. These counts move charge from anions to cations, so they compare only between sites with like neighbours, and to about 0.03 electron. In our tests an imbalance of under 0.2 electron followed the gradient poorly.", "At Y, Sc1 and Sc2, a coarser mesh of k-points may change the gradient by up to a quarter, or by 0.04 × 10²¹ V/m² where it is small.", "Where the asymmetry is near 1, Vzz's sign and axis say little."]}, "run_times": {"this_property": ["r²SCAN single point with electric field gradients, 2 runs (10 atoms): 12 s (1,188 k-points) and 13 s (2,340 k-points) on 16 vCPUs (AMD EPYC).", "r²SCAN single point (10 atoms, 450 k-points): 29 s on 4 vCPUs (AMD EPYC).", "Together these used 8.6 vCPU-minutes."]}}